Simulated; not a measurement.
{"formula": "CsHoBeS3", "space_group": "Cmcm", "property": "effective masses", "method": {"name": "r²SCAN+rVV10 without spin–orbit coupling or phonons, as the bare bands' conductivity masses, averaged over each edge's carriers at 300 K", "program": "Our DFT code and BoltzTraP2 26.3.1", "known_error": "We have no test with 4f electrons in the core, and in our tests against HSE06 with spin–orbit coupling, r²SCAN's mean masses were 8% off for the electrons of 12 semiconductors and 13% off for the holes of nine, which were mostly too light."}, "notes": ["A carrier's mass is the harmonic mean over directions.", "The distance to the next band is the least at one k-point, among the states within 0.1 eV of the edge.", "Real 4f levels, which are left out, can lie within the gap, and then take the place of a band edge.", "Coordinates of k are in the reciprocal axes of the conventional cell.", "The remaining notes are on the crystal's structure and ground state.", "Ho is calculated as trivalent, with its 4f electrons held in the core, so their moment and levels are left out. Its PAW file is pslibrary's, regenerated with an added f projector that was set by agreement with VASP.", "The gap in r²SCAN+rVV10 is usually too narrow, but the 4f levels that are left out, above all Pr's and Tb's, can really lie inside a wide gap, and make the real one narrower still."], "structure": {"cell": {"a": 3.865, "b": 15.254, "c": 10.317}, "sites": [["Cs", "4c", 0, 0.2642, 0.25], ["Ho", "4a", 0, 0, 0], ["Be", "4c", 0, 0.5425, 0.25], ["S", "4c", 0, 0.956, 0.25], ["S", "8f", 0, 0.3877, 0.5762]], "relaxed_in": "r²SCAN+rVV10", "starting_structure": "a calculated one from the Open Quantum Materials Database"}, "values": {"electron_mass_mₑ": 0.61, "electron_masses_by_direction_mₑ": {"along a": 0.29, "along b": 1.3, "along c": 1.4}, "electron_density_of_states_mass_mₑ": 0.77, "effective_density_of_conduction_states_at_300_K_per_cm3": 1.7e+19, "conduction_bottom_at": "zone-boundary point k = (0, 1, 0)", "distance_to_the_next_conduction_band_eV": 0.36, "hole_mass_mₑ": 0.91, "hole_masses_by_direction_mₑ": {"along a": 0.34, "along c": 4.2, "along b": 8.6}, "hole_density_of_states_mass_mₑ": 1.8, "effective_density_of_valence_states_at_300_K_per_cm3": 6e+19, "valence_top_at": "Γ", "distance_to_the_next_valence_band_eV": 0.0}, "ground_state": {"method": "r²SCAN+rVV10", "program": "our DFT code", "energy_above_hull_meV_per_atom": 23, "magnetic_order_without_4f_moments": "none"}, "run_times": {"this_property": ["Our DFT code, r²SCAN+rVV10 single point with band energies, 6 runs (12 atoms, 48 k-points): from 11 s (bands at 252 k-points) to 24 s (bands at 214 k-points) on 16 vCPUs (Intel Xeon), summing to 86 s.", "BoltzTraP2, band interpolation and Boltzmann transport (12 atoms, 6 bands, 740 irreducible k-points): 23 s on 4 vCPUs (AMD EPYC).", "Together these used 24 vCPU-minutes."]}}